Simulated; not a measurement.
{"formula": "C7H7NO6Sr", "space_group": "P-1", "property": "point defect", "of": {"defect": "Cl on O's site", "site": ["O", "2i", 0.3518, 0.8509, 0.4703]}, "method": {"name": "HSE06 supercell at one k-point, with the atoms held where r²SCAN+rVV10 left them after a search in PBEsol, and corrected for its size", "program": "VASP 6.6.1, with our DFT code for the band gap and the permittivities, and pydefect 0.10.1 for the correction"}, "notes": ["Only the nearest neighbours are listed, so longer bonds may be left out.", "The remaining notes are on the crystal's structure and ground state.", "The gap in r²SCAN+rVV10 is typically 20 to 30% too narrow, by our tests."], "caution": "Some of these results are doubtful; see the notes after them.", "structure": {"cell": {"a": 7.656, "b": 7.966, "c": 8.036, "alpha": 88.43, "beta": 71.37, "gamma": 72.68}, "sites": [["Sr", "2i", 0.1929, 0.151, 0.369], ["C", "2i", 0.1304, 0.872, 0.1738], ["C", "2i", 0.1762, 0.6948, 0.0844], ["C", "2i", 0.1825, 0.6757, 0.9114], ["C", "2i", 0.2108, 0.4854, 0.6554], ["C", "2i", 0.211, 0.5436, 0.1752], ["C", "2i", 0.2239, 0.5077, 0.8353], ["C", "2i", 0.2608, 0.3639, 0.9358], ["O", "2i", 0.0275, 0.9023, 0.3335], ["O", "2i", 0.1325, 0.6229, 0.5915], ["O", "2i", 0.201, 0.9846, 0.0864], ["O", "2i", 0.2743, 0.3331, 0.5788], ["O", "2i", 0.3518, 0.8509, 0.4703], ["O", "2i", 0.4445, 0.9351, 0.7574], ["N", "2i", 0.2533, 0.3809, 0.1033], ["H", "2i", 0.1478, 0.7902, 0.8385], ["H", "2i", 0.2021, 0.5553, 0.3124], ["H", "2i", 0.2924, 0.2313, 0.8803], ["H", "2i", 0.2794, 0.7664, 0.5071], ["H", "2i", 0.3558, 0.9411, 0.8785], ["H", "2i", 0.3782, 0.9192, 0.6766], ["H", "2i", 0.4899, 0.7836, 0.4284]], "relaxed_in": "r²SCAN+rVV10", "starting_structure": "a measured one from the Crystallography Open Database"}, "values": {"host_band_gap_eV": 4.77, "stable_charges": null, "transition_levels": [{"charges": "+1/-1", "above_valence_band_eV": null, "below_conduction_band_eV": null}]}, "ground_state": {"method": "r²SCAN+rVV10", "program": "our DFT code", "energy_above_hull_meV_per_atom": 145, "magnetic_order": "none"}, "notes_on_the_results": {"notes": ["Charges from +1 to −1 were calculated, in a supercell of 88 atoms whose images lie 9.2 Å apart. There, at one mean-value k-point, away from Γ, VASP relaxed 13 defect structures with PBEsol, and then, with r²SCAN+rVV10, the best at each charge that the defect held. A relaxation stops, often at its first step in the second functional, once it is predicted to gain under 4 meV more in the first or 8 meV in the second, and that gain is counted. One that runs out of steps may have up to 50 meV left. The size correction (after Kumagai and Oba) uses a static permittivity of 3.7 to 5.4 by axis. Of three sites it is on the one that is lowest at a charge of +1, by 0.90 and 0.97 eV in PBEsol. Its other charges were started only there, and on another site its levels may differ. Of the six sites that O has, only three were calculated.", "VASP then ran HSE06 on two of the defect's structures and on the perfect cell, with the atoms held. Those are the states that were stable in r²SCAN or might become so, and the hybrid hasn't tested any other charge. The valence-band top is the perfect cell's highest level, moved by r²SCAN's step from its k-point to the true top, and the gap of 4.8 eV is HSE06's by our DFT code.", "As the Fermi level rises through the gap, the defect's charge seems to go from +1 to −1. (+1/−1) isn't settled: at a charge of 0, the search for a trapped electron found only one that has at most a quarter of its orbital on any one atom, and whose depth this method can't give. Such a carrier can still be a small polaron that one atom shares with its neighbours. By r²SCAN or r²SCAN+rVV10, with the self-interaction taken out, most that we examined had over two thirds of their orbital on seven atoms. Whatever that state's energy, the charges +1 and −1 cross 3.32 eV above the valence-band top and 1.44 eV below the conduction-band bottom, so the donor level is at least that deep. The charge of −1 may not be stable at all, since the state at a charge of 0 may lie lower.", "Counting from the valence-band top, the study from r²SCAN+rVV10's energies, in the same gap, has (+1/−1) unsettled at 3.28 eV. Not all of that study's levels are settled.", "At a charge of +1, it has 2 H at 1.74 to 1.90 Å, where O had 2 H at 0.98 Å, and lies 0.4 Å off the site, and 2 H atoms have moved 1.0 Å away from the defect's site. At a charge of −1, it has 3 H at 1.87 to 2.13 Å, where O had 3 H at 0.98 to 1.85 Å, and lies 0.4 Å off the site, and 2 H atoms have moved 1.0 to 1.2 Å away from the defect's site.", "HSE06 often makes so wide a gap too narrow, by a few tenths of an eV or, in the widest, by over 2 eV, so levels may lie further from one edge or both than is given, and one just inside the true gap may be missed."], "on_the_method": {"known_error": "Twenty donors' levels were 0.13 eV from measured ones on average, but the eight deeper than 0.1 eV were 0.3 off and the worst 1.2."}}, "run_times": {"this_property": ["Our DFT code, r²SCAN single point, 2 runs (44 atoms): 8 s (3×3×3 k-mesh) and 19 s (96 k-points) on 16 vCPUs (AMD EPYC).", "Our DFT code, r²SCAN single point with band energies, 3 runs (44 atoms, 3×3×3 k-mesh): from 11 s (bands at 15 k-points) to 22 s (bands at 124 k-points) on 16 vCPUs (AMD EPYC), summing to 50 s.", "Our DFT code, HSE06 single point with band energies (44 atoms, 12 k-points, bands at 5 k-points): 4.3 min on 16 vCPUs (Intel Xeon).", "Our DFT code, r²SCAN single point with band energies (44 atoms, 48 k-points, bands at 4 k-points): 18 s on 16 vCPUs (Intel Xeon).", "Our DFT code, r²SCAN DFPT Γ-point phonons, permittivity and Born charges with their ground state (44 atoms, 3×3×3 k-mesh, further k-points of its own for the field's response): 2.6 min on 16 vCPUs (Intel Xeon).", "pydefect, finite-size charge corrections, 29 runs: 2 to 7 s each on 4 vCPUs (AMD EPYC), summing to 87 s.", "Its runs, timed or not, include those on the perfect crystal, and the semilocal search for the defect's structures."]}}